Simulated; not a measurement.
{"property": "formation energy and charge levels of a defect in a 2D semiconductor or insulator", "host": "monolayer GaTe (GaSe type)", "formula": "GaTe", "defect": "an adatom of Te", "symbol": "Te_ad", "series": ["Adatoms on monolayer GaTe, with what is put in changing", "Monolayers with Te as an adatom, with the host changing"], "method": "Plane-wave PAW DFT in our DFT code, on a free-standing monolayer that repeats only in its plane, with no symmetry and no vibrations. r²SCAN+rVV10 made 87 rough relaxations in a cell of 36 sites at one k-point, from different sites, remade bonds, random moves and net spins, and from the lowest neutral shapes among 120 relaxations in the learned potential PET-MAD and in another. r²SCAN+rVV10 relaxed the lowest few at each charge in the main cell of 144 sites at Γ, and HSE06, which has no dispersion here, relaxed the lowest few of those, and each charge's shape at the next. r²SCAN+rVV10 also tried HSE06's lowest. rev-vdW-DF2 relaxed only r²SCAN+rVV10's lowest, or failing that HSE06's. Each of these three functionals has its own lattice, which is held. Forces were brought under 0.025 eV/Å. The charges from −2 to +2 were tried. The screened hybrid is a single point on HSE06's structure. It is r²SCAN with a share of exact exchange that follows the sheet's calculated screening, from 11% at short range to 100% at long range. Spin–orbit coupling is only in the values that name it, which are single points with any moment along the normal. Each listed charge's lowest state in the main cell was tested by our DFT code's search for lower electronic states. A charged cell is corrected to a lone defect by our own form of the dielectric-slab correction (after Komsa and others, Phys. Rev. X 4, 031044), with r²SCAN+rVV10's static polarisabilities and the far atoms' potentials.", "lab_check_and_known_error": "This kind missed its lab check for levels, sites and ionisation energies, and passed it for the type of doping. The levels were measured by tunnelling in Mo and W dichalcogenides on substrates, while these sheets are free, and are themselves uncertain by 0.1 to 0.35 eV. With spin–orbit shifts added, HSE06's one-electron levels missed 21 measured depths by 0.30 eV on average (14% of the gap, against a mark of 10%), mostly by being shallower, and ordered 87% of clearly different pairs rightly. Its charge transition levels missed 12 by 0.29 eV (15%), the screened hybrid's by 0.27 (14%), and both ordered only 55% rightly. HSE06 had the measured type of doping in 24 of 26 cases, and the site, shape or spin in 10 of 14, some of them measured on thicker crystals, and two hosts' ionisation energies missed by 3% on average. Before doubtful measurements were set aside those were 25 of 29, 10 of 15 and, for three hosts, 6%. No formation energy was checked against a measurement. In r²SCAN+rVV10, and mostly in Mo and W dichalcogenides, a cell about twice as large moved formation energies and levels by 0.02 eV on average (under 1% of the mean energy or gap), though a shallow carrier's can move by 0.2. In that functional VASP repeated 49 formation energies to 0.02 eV on average (0.7% of their mean size), and 99 levels to under 0.01 eV (0.3% of the gap). In 59 cases from across this kind, a search with three times the starts found an HSE06 state that was over 0.1 eV lower (4% of a typical gap) at 10 of 195 charges, by up to 0.85 eV, though at none in a Mo or W dichalcogenide.", "definitions": "A defect counts as named while its guests stay near their sites and no other atom leaves its own by most of a bond. Other defects of the same atoms, such as swaps, weren't searched in full. Charge transition levels are thermodynamic, between the lowest shapes and spins found at each charge, and include the weakly screened energy of charging a sheet in vacuum. Of the band gaps, only the screened hybrid's and G₀W₀'s have that energy too, so a level just beyond another method's edge (a negative depth) can be inside a free sheet's gap. The screened hybrid's depths can be a few tenths of an eV too large, as its gap is mostly wider than G₀W₀'s and lacks spin–orbit coupling. A substrate or a dielectric would narrow the gap, and make donors and acceptors shallower. A carrier spreads over the cell if its mean weight on the outer half of the atoms is over 60% of that on all. A charge that is only such a carrier isn't counted, and a method that doesn't hold a charge has no value for its levels. A defect that is positive at mid-gap acts as a donor, and one that is negative as an acceptor, while a neutral one may still be a deep trap. There two charges are given where a level lies within 0.1 eV, and a neutral defect's spread carrier counts as given up. The screening length is 2π times the in-plane polarisability. One-electron levels are Kohn–Sham eigenvalues above that method's valence band, aligned by the far atoms with no charge correction. They're among the ten bands on either side of the last filled one, less those that spread over the cell. Without spin or spin–orbit coupling each holds two electrons. HSE06's solid reservoirs have r²SCAN+rVV10's cells, which are scaled to its own minimum unless they hold layers, chains or molecules. In a limit that is rich in one of the host's elements, the monolayer sets the other's, and no further compound is considered. A method in which the monolayer is unstable against its elements has no such limits. Heights count from the bent sheet, and nearest atoms are in Å from the defect's middle, with z along the normal. Moments are Hirshfeld's. A small v is a vacancy.", "notes": ["Te_ad(-2) is counted, in r²SCAN+rVV10 and the runs that start from it, with another shape. There: One Te lies 2.37 Å beyond the sheet's outer plane of atoms, in a hollow, with 3 Te at 3.17 (×2) and 3.19 Å. The sheet bends by 0.2 Å across the cell.", "In HSE06 the level to the charge +2 lies well inside the valence band, and isn't listed.", "In HSE06 the charge +1 is stable over less than 0.15 eV, which is within the method's error."], "host_values": {"lattice_constants_Å": {"HSE06": [4.091], "r²SCAN+rVV10": [4.064], "rev-vdW-DF2": [4.107]}, "bonds_in_HSE06_Å": {"Ga–Ga": [2.45], "Ga–Te": [2.67]}, "band_gap_eV": {"HSE06": 2.17, "screened hybrid": 2.83, "r²SCAN+rVV10": 1.85, "rev-vdW-DF2": 1.45, "r²SCAN+rVV10 with spin–orbit coupling": 1.71, "G₀W₀ from r²SCAN, on HSE06's structure": 2.87}, "valence_band_from_the_vacuum_eV": {"HSE06": -5.73, "screened hybrid": -6.09, "r²SCAN+rVV10": -5.54, "rev-vdW-DF2": -5.5, "r²SCAN+rVV10 with spin–orbit coupling": -5.41}, "static_screening_length_in_r²SCAN+rVV10_Å": 44.5, "carriers_trapped_by_the_perfect_sheet": {"about": "In the same cells and methods, the sheet with no defect was searched for a pair of holes or of electrons that traps itself, from joined atoms and broken bonds, and in HSE06 for a single carrier, from a few distortions. A positive depth means that they are lower trapped than in the band, and a negative one that the state is metastable. No barrier to trapping was calculated, and none of this was checked against a measurement.", "states": [{"carriers": "a hole", "structure_in_HSE06": "No bond is made or broken. The largest moment is 0.07 μB, on Te.", "transition": "(+1/0)", "above_the_valence_band_eV": {"HSE06": -0.29, "screened hybrid": 0.07}}]}, "formation_energy_eV_per_formula_unit": {"HSE06": -0.93, "r²SCAN+rVV10": -0.72, "rev-vdW-DF2": -0.58}}, "formation_energy_when_neutral_eV": {"from solid Te (P3_121)": {"HSE06": 1.29, "r²SCAN+rVV10": 1.36, "rev-vdW-DF2": 1.33}, "Ga-rich": {"HSE06": 2.22, "r²SCAN+rVV10": 2.08, "rev-vdW-DF2": 1.9}, "Te-rich": {"HSE06": 1.29, "r²SCAN+rVV10": 1.36, "rev-vdW-DF2": 1.33}}, "energy_released_as_the_free_neutral_atom_joins_the_sheet_eV": {"HSE06": 0.89, "r²SCAN+rVV10": 1.14, "rev-vdW-DF2": 1.32}, "charge_with_the_Fermi_level_at_mid_gap": {"HSE06": "0", "screened hybrid": "0", "r²SCAN+rVV10": "0", "rev-vdW-DF2": "0"}, "charges_stable_within_the_gap": {"HSE06": [1, 0], "screened hybrid": [1, 0, -1]}, "charge_transition_levels": [{"transition": "(+1/0)", "from_the_vacuum_eV": {"HSE06": -5.67, "screened hybrid": -5.7, "r²SCAN+rVV10": -5.65, "rev-vdW-DF2": -5.64, "r²SCAN+rVV10 with spin–orbit coupling": -5.52}, "above_the_valence_band_eV": {"HSE06": 0.06, "screened hybrid": 0.39, "r²SCAN+rVV10": -0.11, "rev-vdW-DF2": -0.14, "r²SCAN+rVV10 with spin–orbit coupling": -0.11}, "below_the_conduction_band_eV": {"HSE06": 2.11, "screened hybrid": 2.44, "r²SCAN+rVV10": 1.96, "rev-vdW-DF2": 1.59, "r²SCAN+rVV10 with spin–orbit coupling": 1.82}}, {"transition": "(0/-1)", "from_the_vacuum_eV": {"HSE06": -3.4, "screened hybrid": -3.43, "r²SCAN+rVV10": -3.47, "rev-vdW-DF2": -3.73, "r²SCAN+rVV10 with spin–orbit coupling": -3.49}, "above_the_valence_band_eV": {"HSE06": 2.33, "screened hybrid": 2.66, "r²SCAN+rVV10": 2.07, "rev-vdW-DF2": 1.77, "r²SCAN+rVV10 with spin–orbit coupling": 1.92}, "below_the_conduction_band_eV": {"HSE06": -0.16, "screened hybrid": 0.18, "r²SCAN+rVV10": -0.22, "rev-vdW-DF2": -0.32, "r²SCAN+rVV10 with spin–orbit coupling": -0.21}}, {"transition": "(-1/-2)", "caution": "Some of these results are doubtful; see the notes after them.", "from_the_vacuum_eV": {"HSE06": -3.07, "screened hybrid": -3.02, "r²SCAN+rVV10": -3.08, "rev-vdW-DF2": -3.44, "r²SCAN+rVV10 with spin–orbit coupling": -3.07}, "above_the_valence_band_eV": {"HSE06": 2.66, "screened hybrid": 3.07, "r²SCAN+rVV10": 2.46, "rev-vdW-DF2": 2.06, "r²SCAN+rVV10 with spin–orbit coupling": 2.34}, "below_the_conduction_band_eV": {"HSE06": -0.49, "screened hybrid": -0.24, "r²SCAN+rVV10": -0.61, "rev-vdW-DF2": -0.61, "r²SCAN+rVV10 with spin–orbit coupling": -0.63}, "notes_on_the_results": {"caution": ["At the charge -2, r²SCAN+rVV10 has another shape or spin than HSE06, and rev-vdW-DF2 starts from that."]}}], "agreement_of_the_methods": "HSE06, r²SCAN+rVV10 and rev-vdW-DF2 agree on the sign of the formation energy from the elements, and span 0.07 eV, or 5% of the largest. HSE06, screened hybrid, r²SCAN+rVV10 and rev-vdW-DF2 agree on its charge at mid-gap. From the vacuum, the 4 functionals' (+1/0) levels span 0.06 eV, or 3% of HSE06's gap. From the vacuum, the 4 functionals' (0/-1) levels span 0.33 eV, or 15% of HSE06's gap. From the vacuum, the 4 functionals' (-1/-2) levels span 0.42 eV, or 19% of HSE06's gap.", "states": [{"charge": 1, "method": "HSE06", "net_spin_μB": 1, "structure": "One Te lies 2.30 Å beyond the sheet's outer plane of atoms, in line with a site of Te along the normal, with 1 Te at 2.69 Å.", "largest_moments_μB": ["Te 0.85"], "Bader_charges_e": ["Te +0.09"], "one_electron_levels_in_the_gap_eV": {"HSE06": ["1.91: up, empty, 68% on Te, 32% on Ga", "0.34: down, empty, 91% on Te, 9% on Ga", "2.03: down, empty, 61% on Te, 39% on Ga"], "r²SCAN+rVV10 with spin–orbit coupling": ["1.63: empty"]}, "charge_correction_eV": 0.69, "nearest_atoms": ["Te 0.00 0.00 4.72", "Te -0.01 0.17 2.04", "Ga 0.00 -2.48 1.15", "Ga 2.28 1.45 1.15", "Ga -2.28 1.45 1.15", "Te 2.06 -3.41 2.49", "Te -2.07 -3.41 2.49"]}, {"charge": 0, "method": "HSE06", "net_spin_μB": 0, "structure": "One Te lies 2.40 Å beyond the sheet's outer plane of atoms, in line with a site of Te along the normal, with 1 Te at 2.65 Å.", "Bader_charges_e": ["Te -0.32"], "one_electron_levels_in_the_gap_eV": {"HSE06": ["0.48 (×2): filled, 91% on Te, 9% on Ga"], "r²SCAN+rVV10 with spin–orbit coupling": ["0.18 (×2): filled", "0.58 (×2): filled"]}, "nearest_atoms": ["Te 0.00 0.00 4.85", "Te -0.01 -0.01 2.21", "Ga 2.17 1.25 1.20", "Ga -2.18 1.25 1.19", "Ga -0.01 -2.52 1.20"]}, {"charge": -1, "method": "HSE06", "net_spin_μB": 1, "structure": "One Te lies 2.44 Å beyond the sheet's outer plane of atoms, leaning from its nearest atom, with 1 Te at 2.88 Å.", "largest_moments_μB": ["Te 0.53", "Ga 0.14", "Te 0.10", "Ga 0.06"], "Bader_charges_e": ["Te -0.49"], "one_electron_levels_in_the_gap_eV": {"HSE06": ["0.77: up, filled, 85% on Te, 15% on Ga", "0.80: up, filled, 90% on Te, 10% on Ga", "1.22: up, filled, 68% on Te, 32% on Ga", "0.97: down, filled, 90% on Te, 10% on Ga", "1.01: down, filled, 83% on Te, 17% on Ga", "2.14: down, empty, 62% on Te, 38% on Ga"], "r²SCAN+rVV10 with spin–orbit coupling": ["0.42: filled", "0.56: filled", "0.87: filled", "0.98: filled", "1.04: filled", "1.68: empty"]}, "charge_correction_eV": 0.74, "nearest_atoms": ["Te 0.00 0.00 5.01", "Te -1.48 0.85 2.70", "Te 0.51 -2.67 2.66", "Te 2.57 0.89 2.65", "Ga 0.53 2.04 1.37", "Ga -1.50 -1.48 1.37"]}, {"charge": -2, "method": "HSE06", "net_spin_μB": 0, "structure": "One Te lies 2.53 Å beyond the sheet's outer plane of atoms, leaning from its nearest atom, with 1 Te at 2.77 Å. The sheet bends by 0.2 Å across the cell.", "Bader_charges_e": ["Te -0.58"], "one_electron_levels_in_the_gap_eV": {"HSE06": ["0.05 (×2): filled, 64% on Te, 36% on Ga", "0.97 (×2): filled, 84% on Te, 16% on Ga", "1.25: filled, 59% on Te, 41% on Ga"], "r²SCAN+rVV10 with spin–orbit coupling": ["0.03 (×2): filled", "0.70 (×2): filled", "1.08 (×2): filled", "1.21 (×2): filled"]}, "charge_correction_eV": 2.83, "nearest_atoms": ["Te 0.00 0.00 5.20", "Te -1.64 0.95 3.18", "Te 0.22 -2.53 2.73", "Te 2.30 1.07 2.73", "Ga -1.80 -1.18 1.54", "Ga 0.13 2.15 1.54"], "next_states_found": [{"higher_by_eV": {"HSE06": 0.05}, "net_spin_μB": 0, "structure": "One Te lies 2.35 Å beyond the sheet's outer plane of atoms, in a hollow, with 3 Te at 3.13, 3.16 and 3.18 Å. The sheet bends by 0.2 Å across the cell."}]}], "lowest_neutral_shapes_of_the_search": [{"method": "r²SCAN+rVV10, roughly, in the small cell", "above_the_lowest_eV": 0.0, "net_spin_μB": 0, "structure": "One Te lies 2.37 Å beyond the sheet's outer plane of atoms, in line with a site of Te along the normal, with 1 Te at 2.64 Å."}, {"method": "r²SCAN+rVV10, roughly, in the small cell", "above_the_lowest_eV": 0.6, "net_spin_μB": 2, "structure": "One Te lies 2.56 Å beyond the sheet's outer plane of atoms, bridging two atoms, with 2 Te at 3.27 Å."}, {"method": "r²SCAN+rVV10, roughly, in the small cell", "above_the_lowest_eV": 0.73, "net_spin_μB": 0, "structure": "One Te lies 0.45 Å outwards and 0.99 Å sideways from a site of Te, with 2 Ga at 2.65 and 2.69 Å and 2 Te at 2.73 and 3.22 Å. From it, that site's other neighbours are 1 Ga at 3.76 Å. One Te lies 1.30 Å beyond the sheet's outer plane of atoms, bridging two atoms, with 1 Ga at 2.59 Å and 2 Te at 2.73 and 3.19 Å."}, {"method": "r²SCAN+rVV10, roughly, in the small cell", "above_the_lowest_eV": 2.12, "net_spin_μB": 4, "structure": "One Te lies 2.33 Å beyond the sheet's outer plane of atoms, in a hollow, with 3 Te at 3.30 (×2) and 3.35 Å."}], "run_times": ["r²SCAN+rVV10 single point in our DFT code (36 atoms): 15 s on 4 vCPUs (AMD EPYC).", "r²SCAN+rVV10 rough relaxations of the search, up to eight in turn, in our DFT code, 20 runs (37 atoms): 82 to 5,413 s each on 4 vCPUs (AMD EPYC, Intel Xeon).", "relaxations with a learned potential, and not DFT (37 atoms): 12 s on one shared H100.", "relaxations with the learned potential PET-MAD, and not DFT (37 atoms): 97 s on 16 vCPUs (AMD EPYC).", "r²SCAN+rVV10 single point in our DFT code, 7 runs (144 to 145 atoms): 68 to 650 s each on 16 vCPUs (AMD EPYC, Intel Xeon).", "r²SCAN+rVV10 relaxation in our DFT code, 7 runs (145 atoms): 155 to 623 s each on 16 vCPUs (AMD EPYC, Intel Xeon).", "r²SCAN+rVV10 relaxation in our DFT code, in which at least one calculation stopped for want of memory, 3 runs (145 atoms): 183 to 885 s each on 16 vCPUs (AMD EPYC, Intel Xeon).", "r²SCAN+rVV10 relaxation in our DFT code, 3 runs (145 atoms): 18 to 27 s each on one H200.", "HSE06 single point in our DFT code (144 atoms): 19 s on one H200.", "HSE06 relaxation in our DFT code, 11 runs (145 atoms): 16 to 73 s each on one H200.", "HSE06 relaxation in our DFT code, 5 runs (145 atoms): 22 to 48 s each on one H100.", "HSE06 search for a lower electronic state in our DFT code, 4 runs (145 atoms): 51 to 87 s each on one H200.", "r²SCAN+rVV10 search for a lower electronic state in our DFT code, 5 runs (145 atoms): 491 to 1,088 s each on 16 vCPUs (AMD EPYC, Intel Xeon).", "screened hybrid single point in our DFT code (144 atoms): 62 s on one H200.", "screened hybrid single point with a search for a lower electronic state in our DFT code, 4 runs (145 atoms): 75 to 277 s each on one H200.", "rev-vdW-DF2 single point in our DFT code (144 atoms): 58 s on 16 vCPUs (AMD EPYC).", "rev-vdW-DF2 relaxation with a search for a lower electronic state in our DFT code, 5 runs (145 atoms): 158 to 673 s each on 16 vCPUs (AMD EPYC, Intel Xeon).", "r²SCAN+rVV10 spin–orbit single point in our DFT code (144 atoms): 23 s on one H200.", "r²SCAN+rVV10 spin–orbit single point with a search for a lower electronic state in our DFT code, 4 runs (145 atoms): 16 to 67 s each on one H200.", "HSE06 search for a lower electronic state in our DFT code, 2 runs (145 atoms): 66 to 68 s each on one H100.", "screened hybrid single point with a search for a lower electronic state in our DFT code (145 atoms): 90 s on one H100.", "r²SCAN+rVV10 spin–orbit single point with a search for a lower electronic state in our DFT code (145 atoms): 20 s on one H100."]}